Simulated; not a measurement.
{"formula": "Sr2Ge", "space_group": "P6_3/mmc", "property": "band gap", "method": {"name": "HSE06, without phonons or spin–orbit coupling", "program": "dft", "known_error": "In our tests HSE06 closed several narrow gaps, of up to 0.3 eV, and an optical one of 0.75 eV. A zero can also be false where the real crystal has a lower symmetry."}, "values": {"band_gap_eV": 0.0}, "structure": {"cell": {"a": 5.414, "c": 7.599}, "sites": [["Sr", "2a", 0, 0, 0], ["Sr", "2c", "1/3", "2/3", 0.25], ["Ge", "2d", "1/3", "2/3", 0.75]], "relaxed_in": "r²SCAN", "starting_structure": "a calculated one from the Alexandria database"}, "ground_state": {"method": "r²SCAN", "program": "dft", "energy_above_hull_meV_per_atom": 84, "band_gap_eV": 0.0, "magnetic_order": "none"}, "notes_on_the_results": {"notes": ["The valence and conduction bands overlap, by at least 0.24 eV.", "The remaining notes are on the crystal's structure and ground state.", "The crystal lies 84 meV per atom above another structure of this formula, a measured one (COD 1520914) in space group Pnma."]}, "run_times": {"this_property": ["HSE06 single point with band energies (6 atoms, 100 k-points, bands at 4 k-points): 14 s on 16 vCPUs (Intel Xeon)."]}}